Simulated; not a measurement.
{"formula": "CrF3·9H2O", "space_group": "R3", "property": "Bader charges", "method": {"name": "r²SCAN+U+rVV10 (U = 1 eV on Cr), with Bader's analysis of the density", "program": "our DFT code", "known_error": "In our tests on over 100 crystals, our DFT code's and VASP's mean charges of an element differed by 0.01 e in the median, and by about 0.3 e at most, in perchlorates, where our DFT code's match a calculation with all the electrons."}, "notes": ["A Bader charge is not an oxidation state: in a salt it's usually smaller, and in an alloy it also counts how the atoms share the space.", "Our own script averages the atoms' charges, and gives any maximum of the density on a bond between two like atoms of a non-metal or metalloid to those atoms.", "The remaining notes are on the crystal's structure and ground state.", "In our tests on oxides, the gap in r²SCAN with a U missed measured ones by 0.5 eV on average, and was about as often too wide as too narrow.", "r²SCAN+U+rVV10 can choose the wrong magnetic order, or give one to a crystal that really has none."], "caution": "The crystal's structure or ground state is in some doubt; see the notes after the results.", "values": {"mean_charges_e": {"Cr": 2.01, "O": -1.28, "H": 0.66, "F": -0.8}, "mean_basin_volumes_Å3": {"Cr": 7.6, "O": 18.2, "H": 1.5, "F": 17.3}}, "structure": {"cell": {"a": 10.603, "c": 8.226}, "sites": [["Cr", "3a", 0, 0, 0], ["O", "9b", -0.0036, 0.1517, 0.1345], ["O", "9b", 0.1535, 0.1559, 0.868], ["O", "9b", 0.1852, 0.4285, 0.1001], ["H", "9b", 0.0451, 0.8551, 0.758], ["H", "9b", 0.0771, 0.4821, 0.7847], ["H", "9b", 0.1447, 0.4807, 0.162], ["H", "9b", 0.1484, 0.739, 0.5563], ["H", "9b", 0.1772, 0.7202, 0.1528], ["H", "9b", 0.1833, 0.0441, 0.2466], ["F", "9b", 0.0858, 0.5719, 0.2496]], "relaxed_in": "r²SCAN+U+rVV10 (U = 1 eV on Cr)", "starting_structure": "a calculated one from the Materials Project"}, "ground_state": {"method": "r²SCAN+U+rVV10", "program": "our DFT code", "energy_above_hull_meV_per_atom": 5, "magnetic_order": "ferromagnetic", "kind_of_order_is_decided_in_this_method": false}, "notes_on_the_results": {"notes": ["The basins leave out 6% of the cell, where the density is under 0.001 electrons per bohr³.", "The remaining notes are on the crystal's structure and ground state.", "The magnetic order is undecided, since the lowest states are too close to rank with confidence."]}, "run_times": {"this_property": ["Our DFT code, r²SCAN+U+rVV10 single point with Bader charges (31 atoms, 160 k-points, spin-polarised): 35 s on 16 vCPUs (AMD EPYC)."]}}